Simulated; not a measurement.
{"formula": "Sm3NiGaS7", "space_group": "P6_3", "property": "band gap", "method": {"name": "HSE06, without phonons or spin–orbit coupling", "program": "our DFT code", "known_error": "In our tests on 44 magnetic insulators of 3d metals, HSE06 missed the measured gap, mostly an edge of absorption, by 0.7 eV on average, and was usually too wide."}, "notes": ["Real 4f levels can lie within the gap, and absorb light below it.", "HSE06 can open a false gap in a magnetic chalcogenide, pnictide or intermetallic compound of V, Cr, Fe, Co or Ni that is really a metal, or make a real gap far too wide: in one of our tests three times the measured one.", "Excitations within a partly filled d shell can absorb light far below this gap.", "The remaining notes are on the crystal's structure and ground state.", "Sm is calculated as trivalent, with its 4f electrons held in the core, so their moment and levels are left out. Its PAW file is pslibrary's, regenerated with an added f projector that was set by agreement with VASP.", "Sm's empty 4f level may really lie below the conduction band, and narrow the gap.", "r²SCAN can choose the wrong magnetic order, or give one to a crystal that really has none."], "structure": {"cell": {"a": 9.746, "c": 6.188}, "sites": [["Sm", "6c", 0.1566, 0.376, 0], ["Ni", "2a", 0, 0, 0.1732], ["Ga", "2b", "1/3", "2/3", 0.5755], ["S", "2b", "1/3", "2/3", 0.2132], ["S", "6c", 0.0896, 0.5671, 0.7262], ["S", "6c", 0.0984, 0.2288, 0.4121]], "relaxed_in": "r²SCAN", "starting_structure": "a calculated one from the Materials Project"}, "values": {"band_gap_eV": 2.87, "gap_type": "indirect", "valence_top_at": "Γ", "conduction_bottom_at": "L", "least_direct_gap_eV": 3.0, "least_direct_gap_at": "L"}, "ground_state": {"method": "r²SCAN", "program": "our DFT code", "energy_above_hull_meV_per_atom": 0, "band_gap_eV": 1.62, "magnetic_order_without_4f_moments": "antiferromagnetic"}, "run_times": {"this_property": ["Our DFT code, HSE06 single point with band energies (24 atoms, 36 k-points, bands at 3 k-points, spin-polarised): 9.2 min on 32 vCPUs (AMD EPYC)."]}}